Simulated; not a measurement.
{"formula": "Ba6Se5S", "space_group": "C2/m", "property": "orbital make-up of the electronic states", "method": {"name": "r²SCAN+rVV10, with Löwdin's projections of the states", "program": "our DFT code", "known_error": "In our tests on 61 crystals, our DFT code and VASP agreed within 0.05 eV on a centre and 1 point on a share nine times in ten, but another choice of orbitals often changes a share by 10 to 60% of itself, and typically moves a centre by 0.1 eV, or by 0.3 for an early metal's d and 0.7 for a metal's p."}, "notes": ["Our DFT code projects the states on free atoms' orbitals, made orthogonal by Löwdin's method, and our own script averages over energy, so counts and shares are approximate.", "A shell's centre is the mean energy of the middle 80% of its filled states, over all its element's atoms, and its marks are the means around their 10% and 90% points. Its count includes its share of the bonds, so a formally empty shell has one too.", "Energies are from the valence-band top, and states are counted down to −17 eV. A shell may have gaps between its marks, so its centre is a mean and needn't be a level. Weight in a distant band can pull a mark far out, and the centre too.", "The shares of the highest filled and the lowest empty state are means over any states that are degenerate with them. Those within 0.3 eV can differ, since a flatter band nearby can outweigh that state.", "The rest of the states lies in shells that aren't named, such as most elements' outer s, or in no orbital, as between the atoms. Most metals' empty p shells aren't projected on, so their neighbours' counts and shares take in part of that weight.", "The empty d shell of Ba is projected on for the shares, and not for the counts.", "The d shell of Ba is wide enough to take in part of the neighbours' states, so its weight in the filled states can be too high.", "These states are calculated without spin–orbit coupling, which would split Ba 5p and Se 4p.", "The remaining notes are on the crystal's structure and ground state.", "The gap in r²SCAN+rVV10 is typically 20 to 30% too narrow, by our tests."], "values": {"filled_shells": {"Ba 5p": {"electrons_per_atom": 6.0, "centre_eV": -11.87, "lower_mark_eV": -12.5, "upper_mark_eV": -10.9}, "Se 4p": {"electrons_per_atom": 5.5, "centre_eV": -0.81, "lower_mark_eV": -1.5, "upper_mark_eV": -0.3}, "S 3p": {"electrons_per_atom": 5.5, "centre_eV": -0.97, "lower_mark_eV": -1.6, "upper_mark_eV": -0.5}}, "shares_within_0.3_eV_of_the_valence_band_top_percent": {"Se 4p": 84, "Ba 5d": 7, "S 3p": 6, "the rest": 3}, "shares_within_0.3_eV_of_the_conduction_band_bottom_percent": {"Ba 5d": 96, "Se 4p": 2, "the rest": 2}, "shares_of_the_highest_filled_state_percent": {"Se 4p": 87, "S 3p": 10, "the rest": 3}, "shares_of_the_lowest_empty_state_percent": {"Ba 5d": 98, "the rest": 2}}, "structure": {"cell": {"a": 8.05, "b": 13.943, "c": 8.049, "beta": 109.48}, "sites": [["Ba", "4i", 0.2544, 0, 0.7467], ["Ba", "8j", 0.2465, 0.336, 0.7475], ["Se", "2a", 0, 0, 0], ["Se", "4g", 0, 0.3323, 0], ["Se", "4h", 0, 0.1666, 0.5], ["S", "2d", 0, 0.5, 0.5]], "relaxed_in": "r²SCAN+rVV10", "starting_structure": "a calculated one from the Alexandria database"}, "ground_state": {"method": "r²SCAN+rVV10", "program": "our DFT code", "energy_above_hull_meV_per_atom": 3, "magnetic_order": "none"}, "notes_on_the_results": {"notes": ["The highest energy at which Ba 5p holds most of the states is −11.66 eV, and the next band begins 0.60 eV above that."]}, "run_times": {"this_property": ["Our DFT code, r²SCAN+rVV10 single point with density of states, 2 runs (12 atoms, 4×4×4 k-mesh, 648-point k-mesh for the density of states): 51 to 55 s each on 16 vCPUs (AMD EPYC).", "Of these, the runs added for the analysis of the shells (methods run: r²SCAN+rVV10) used 14 vCPU-minutes.", "Of these, the runs added for the analysis of the band edges (methods run: r²SCAN+rVV10) used 15 vCPU-minutes.", "A calculation may also rest on runs that weren't added for it."]}}